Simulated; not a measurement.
{"formula": "Ba2InGaO5", "space_group": "Imma", "property": "point defect", "of": {"defect": "Si on Ga's site"}, "method": {"name": "HSE06 supercell at one k-point, with the atoms held where r²SCAN left them after a search in PBEsol, and corrected for its size", "program": "VASP 6.6.1, with our DFT code for the band gap and the permittivities, and pydefect 0.10.1 for the correction", "known_error": "Twenty donors' levels were 0.13 eV from measured ones on average, but the eight deeper than 0.1 eV were 0.3 off and the worst 1.2."}, "notes": ["Charges from +1 to −1 were calculated, in a supercell of 90 atoms whose images lie 12.2 Å apart. There, at one mean-value k-point, away from Γ, VASP relaxed eleven defect structures with PBEsol, and then, with r²SCAN, the best at each charge that the defect held. A relaxation stops, often at its first step in the second functional, once it is predicted to gain under 4 meV more in the first or 8 meV in the second, and that gain is counted. One that runs out of steps may have up to 50 meV left. The size correction (after Kumagai and Oba) uses a static permittivity of 14.2 to 20.0 by axis.", "Only the nearest neighbours are listed, so longer bonds may be left out.", "The remaining notes are on the crystal's structure and ground state.", "The gap of an oxide of Zn, Cd, In or tetravalent Sn in r²SCAN is often half the real one."], "caution": "Some of these results are doubtful; see the notes after them.", "structure": {"cell": {"a": 5.939, "b": 15.535, "c": 6.136}, "sites": [["Ba", "8h", 0, 0.1191, 0.5057], ["In", "4a", 0, 0, 0], ["Ga", "4e", 0, 0.25, 0.0651], ["O", "4c", 0.25, 0.25, 0.25], ["O", "8g", 0.25, 0.0113, 0.25], ["O", "8h", 0, 0.1459, 0.9296]], "relaxed_in": "r²SCAN", "starting_structure": "a calculated one from the Materials Project"}, "values": {"host_band_gap_eV": 2.91, "stable_charges": [1, 0], "transition_levels": [{"charges": "+1/0", "above_valence_band_eV": 2.89, "below_conduction_band_eV": 0.01, "kind": "shallow donor"}]}, "ground_state": {"method": "r²SCAN", "program": "our DFT code", "energy_above_hull_meV_per_atom": 0, "magnetic_order": "none"}, "notes_on_the_results": {"notes": ["VASP then ran HSE06 on two of the defect's structures and on the perfect cell, with the atoms held. Those are the states that were stable in r²SCAN or might become so, and the hybrid hasn't tested any other charge. The valence-band top is the perfect cell's highest level, moved by r²SCAN's step from its k-point to the true top, and the gap of 2.9 eV is HSE06's by our DFT code.", "As the Fermi level rises through the gap, the defect's charge goes from +1 to 0. (+1/0) is shallow: no deeper state of its electron was found, and a hydrogen-like model with a calculated band mass of 0.29 free-electron masses binds it by roughly 0.015 eV. No negative state was found to be stable in the gap.", "Counting from the valence-band top, the study from r²SCAN's energies, in the same gap, has (+1/0) shallow, about 0.015 eV from the conduction-band bottom by a hydrogen-like model.", "At a charge of +1, it has 4 O at 1.62 to 1.67 Å, where Ga had 4 O at 1.82 to 1.87 Å.", "In HSE06 some of the charge is in a band at a charge of 0, so that state is left out.", "These further numbers aren't settled. A state at a charge of 0 isn't counted, since some of the charge is in a band. If it is counted, then by HSE06's own states, at +1 and 0, (+1/0) lies 0.42 eV inside the conduction band. The energy of so spread an electron depends on the cell. At its one k-point, the perfect crystal's lowest empty level lies 0.60 eV above the conduction-band bottom, and the electron gains up to 0.09 eV by exchange with itself.", "A shallow level's depth isn't the hybrid's own, since the model takes its mass and permittivity from the study in r²SCAN. HSE06 often makes so wide a gap too narrow, by a few tenths of an eV or, in the widest, by over 2 eV, so levels may lie further from one edge or both than is given, and one just inside the true gap may be missed.", "The remaining notes are on the crystal's structure and ground state.", "The crystal's relaxation began in space group Ima2 with 18 atoms in the primitive cell, and ended within 0.03 Å of the higher symmetry of space group Imma."]}, "run_times": {"this_property": ["Our DFT code, r²SCAN single point, 2 runs (18 atoms): 20 s (32 k-points) and 43 s (144 k-points) on 4 vCPUs (AMD EPYC).", "Our DFT code, HSE06 single point (18 atoms, 32 k-points): 62 s on 16 vCPUs (AMD EPYC).", "Our DFT code, r²SCAN single point with band energies (18 atoms, 64 k-points, bands at 4 k-points): 27 s on 4 vCPUs (AMD EPYC).", "Our DFT code, r²SCAN DFPT Γ-point phonons, permittivity and Born charges with their ground state (18 atoms, 64 k-points, further k-points of its own for the field's response): 2.1 min on 16 vCPUs (Intel Xeon).", "pydefect, finite-size charge corrections, 11 runs: 2 to 3 s each on 4 vCPUs (AMD EPYC), summing to 26 s.", "Its runs, timed or not, include those on the perfect crystal, and the semilocal search for the defect's structures."]}}